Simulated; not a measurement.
{"formula": "Ba3(BO3)As", "space_group": "P6_3/mmc", "property": "point defect", "of": {"defect": "La on Ba's site", "site": ["Ba", "2b", 0, 0, 0.25]}, "method": {"name": "HSE06 supercell at one k-point, with the atoms held where r²SCAN left them after a search in PBEsol, and corrected for its size", "program": "VASP 6.6.1, with our DFT code for the band gap and the permittivities, and pydefect 0.10.1 for the correction", "known_error": "Twenty donors' levels were 0.13 eV from measured ones on average, but the eight deeper than 0.1 eV were 0.3 off and the worst 1.2."}, "notes": ["Charges from +1 to −1 were calculated, in a supercell of 48 atoms whose images lie 9.6 Å apart. There, at one mean-value k-point, away from Γ, VASP relaxed nine defect structures with PBEsol, and then, with r²SCAN, the best at each charge that the defect held. A relaxation stops, often at its first step in the second functional, once it is predicted to gain under 4 meV more in the first or 8 meV in the second, and that gain is counted. One that runs out of steps may have up to 50 meV left. The size correction (after Kumagai and Oba) uses a static permittivity of 13.6 to 15.2 by axis. Of two sites it is on the one that is lowest at a charge of +1, by 0.50 eV in PBEsol. Its other charges were started only there, and on another site its levels may differ.", "Only the nearest neighbours are listed, so longer bonds may be left out.", "The remaining notes are on the crystal's structure and ground state.", "The gap in r²SCAN is typically 20 to 30% too narrow, by our tests."], "caution": "Some of these results are doubtful; see the notes after them.", "structure": {"cell": {"a": 5.534, "c": 13.914}, "sites": [["Ba", "2b", 0, 0, 0.25], ["Ba", "4f", "1/3", "2/3", 0.6021], ["B", "2c", "1/3", "2/3", 0.25], ["As", "2a", 0, 0, 0], ["O", "6h", 0.4782, 0.9564, 0.25]], "relaxed_in": "r²SCAN", "starting_structure": "a measured one from the Crystallography Open Database"}, "values": {"host_band_gap_eV": 2.29, "stable_charges": [1, 0], "transition_levels": [{"charges": "+1/0", "above_valence_band_eV": null, "below_conduction_band_eV": null}]}, "ground_state": {"method": "r²SCAN", "program": "our DFT code", "energy_above_hull_meV_per_atom": 0, "magnetic_order": "none"}, "notes_on_the_results": {"notes": ["VASP then ran HSE06 on two of the defect's structures and on the perfect cell, with the atoms held. Those are the states that were stable in r²SCAN or might become so, and the hybrid hasn't tested any other charge. The valence-band top is the perfect cell's highest level, moved by r²SCAN's step from its k-point to the true top, and the gap of 2.3 eV is HSE06's by our DFT code.", "A carrier is widely spread in the hybrid. In so small a cell its exchange with itself and the size correction then make its level too deep, so that isn't settled.", "As the Fermi level rises through the gap, the defect's charge goes from +1 to 0. (+1/0) isn't settled, and came out 2.19 eV above the valence-band top and 0.11 eV below the conduction-band bottom. No negative state was found to be stable in the gap.", "Counting from the valence-band top, the study from r²SCAN's energies, in the same gap, has (+1/0) shallow, about 0.064 eV from the conduction-band bottom by a hydrogen-like model.", "At a charge of +1, it has 6 O at 2.63 Å, 3 B at 3.08 Å and 2 As at 3.30 Å, where Ba had 6 O at 2.77 Å, 3 B at 3.19 Å and 2 As at 3.48 Å. At a charge of 0, with one unpaired electron, it has 6 O at 2.62 to 2.65 Å, 3 B at 3.07 to 3.10 Å and 2 As at 3.29 Å, where Ba had 6 O at 2.77 Å, 3 B at 3.19 Å and 2 As at 3.48 Å.", "At a charge of 0 a carrier has a wide orbital, which in so small a cell gains up to 0.12 eV too much by exchange with itself, so it may be bound that much less.", "Where La has a partly filled d or f shell, its levels are less sure, since its structures and spins are r²SCAN's, and a hybrid too can misplace such a shell. At a charge of −1 the extra electrons spread widely from each of the search's usual starting structures that settled in PBEsol, whose conduction band lies too low. So four distorted starting structures were relaxed again at a k-point where that band lies 0.15 eV higher. None gave a settled structure with those electrons localised in the gap. A DX centre isn't ruled out."]}, "run_times": {"this_property": ["Our DFT code, r²SCAN single point (16 atoms, 32 k-points): 8 s on 4 vCPUs (AMD EPYC).", "Our DFT code, HSE06 single point with band energies (16 atoms, 32 k-points, bands at 1 k-point): 52 s on 16 vCPUs (AMD EPYC).", "Our DFT code, r²SCAN single point with band energies (16 atoms, 81 k-points, bands at 4 k-points): 14 s on 4 vCPUs (AMD EPYC).", "Our DFT code, r²SCAN DFPT Γ-point phonons, permittivity and Born charges with their ground state (16 atoms, 50 k-points, further k-points of its own for the field's response): 59 s on 16 vCPUs (AMD EPYC).", "pydefect, finite-size charge corrections, 10 runs: 2 to 3 s each on 4 vCPUs, summing to 26 s.", "Its runs, timed or not, include those on the perfect crystal, and the semilocal search for the defect's structures."]}}